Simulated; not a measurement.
{"formula": "GaF3", "space_group": "R-3c", "property": "point defect", "of": {"defect": "S on F's site"}, "method": {"name": "r²SCAN supercell at one k-point, searched from several starting structures in PBEsol, relaxed in VASP, given its energies by single points in our DFT code, corrected for its size, and set against HSE06's band edges", "program": "VASP 6.6.1 for the supercells' structures, with our DFT code for their energies, our DFT code for the band edges and the permittivity, and pydefect 0.10.1 for the correction", "known_error": "Twenty-four acceptors' levels were 0.26 eV from measured ones on average, and mostly too deep; formation energies were 0.5 eV off for Schottky and Frenkel pairs, nearly all in halides, and a like calculation of neutral oxygen vacancies was 0.8 eV off. All those tests but the oxygen vacancies' had VASP's energies for the supercells, and not our DFT code's. The cells weren't relaxed again in our DFT code, which would usually change the energies only slightly. A capture's relaxation and emission peak are more sensitive to that."}, "notes": ["Charges from +3 to −1 were calculated, in a supercell of 64 atoms whose images lie 9.9 Å apart. There, at one mean-value k-point, away from Γ, VASP relaxed 15 defect structures with PBEsol, and then, with r²SCAN, the best at each charge that the defect held. A relaxation stops, often at its first step in the second functional, once it is predicted to gain under 4 meV more in the first or 8 meV in the second, and that gain is counted. One that runs out of steps may have up to 50 meV left. The size correction (after Kumagai and Oba) uses a static permittivity of 5.8 to 6.6 by axis.", "The remaining notes are on the crystal's structure and ground state.", "The gap of a halide in r²SCAN is typically 25 to 35% too narrow, by our tests."], "structure": {"cell": {"a": 4.936, "c": 13.1}, "sites": [["Ga", "6b", 0, 0, 0], ["F", "18e", 0.3805, 0, 0.25]], "relaxed_in": "r²SCAN", "starting_structure": "a measured one from the Crystallography Open Database"}, "values": {"host_band_gap_eV": 7.75, "stable_charges": [3, 1, 0, -1], "further_charges_may_be_stable": true, "transition_levels": [{"charges": "+3/+1", "above_valence_band_eV": 2.67, "below_conduction_band_eV": 5.07}, {"charges": "+1/0", "above_valence_band_eV": 3.82, "below_conduction_band_eV": 3.93}, {"charges": "0/-1", "above_valence_band_eV": 5.58, "below_conduction_band_eV": 2.17}], "formation_energy_with_fermi_level_at_valence_band_top_eV": {"+3": null, "+2": -3.87, "+1": null, "0": 2.4, "-1": 7.98}, "formation_energy_with_fermi_level_in_mid_gap_eV": 2.4, "growth_for_these_energies": {"favours_the_defect": "most", "chemical_potentials_from_elements_at_0_K_eV": {"S": 0.0, "F": -3.19}, "in_equilibrium_with": ["elemental S", "solid Ga₂S₃ from the Materials Project"]}, "unpaired_electrons": {"+3": null, "+1": null, "0": 1, "-1": 0}, "capture_of_a_carrier": {"charge_before": -1, "captures": "hole", "zero_phonon_line_eV": 5.58, "relaxation_energy_eV": 1.42, "mean_phonon_energy_meV": 51, "huang_rhys_factor": null, "classical_barrier_to_nonradiative_capture_eV": null, "emission_peak_if_radiative_eV": 4.16, "emission_width_at_300_K_eV": 0.73}}, "ground_state": {"method": "r²SCAN", "program": "our DFT code", "energy_above_hull_meV_per_atom": 0, "magnetic_order": "none"}, "notes_on_the_results": {"notes": ["Aligned by the mean electrostatic potential, HSE06's valence-band top lies 1.13 eV below r²SCAN's, and its conduction-band bottom 0.41 eV above r²SCAN's, whose gap is 6.21 eV with the supercell's settings. Unless it is said below, a deep level stays put while those edges move, so its depth changes by that edge's shift.", "The formation energies and levels are from single points in our DFT code with r²SCAN, at the same k-point, on the structures that VASP relaxed: the perfect cell's and the defect's at charges of +3, +2, +1, 0 and −1. The elements' energies are our DFT code's too, as the chemical potentials are. The structures, the spins, the orbitals that decide which states count and the relaxation that follows a capture are VASP's. So are r²SCAN's own gap and band edges above, and the energy by which the perfect crystal traps a carrier, which therefore compares only roughly with the energies here.", "The level (+3/+1) takes more than one electron at once (negative U), and there the charge +2 lies 0.22 eV higher.", "At a charge of −1, it has 2 Ga at 2.14 Å, where F had 2 Ga at 1.89 Å, and lies 0.6 Å off the site. At a charge of 0, with one unpaired electron and 80% of the atoms' spin on one S, it has 2 Ga at 2.23 Å and 2 F at 2.69 Å, where F had 2 Ga at 1.89 Å, and lies 0.6 Å off the site. At a charge of +1, it has 1 F at 1.75 Å, where F had 2 Ga at 1.89 Å (of which 2 Ga are now 2.35 Å away), and lies 0.7 Å off the site, and one F atom has moved 0.7 Å towards the defect's site. At a charge of +3, it has 3 F at 1.58 to 1.85 Å, where F had 2 Ga at 1.89 Å (of which 2 Ga are now 2.40 to 2.78 Å away), and lies 1.0 Å off the site, and one Ga atom has moved 1.5 Å away from the defect's site.", "At a charge of −1 the defect can capture a hole from the valence-band top, which frees 5.58 eV. The atoms then move, by 2.3 amu^½ Å in mass-weighted distance, and give 1.42 eV to phonons, so the emission peaks at 4.16 eV. Of that relaxation, 0.61 eV is the correction for the cell's size, mostly for the ions' polarisation beyond it. The motion and its forces are only those within the cell. By the forces that set off that motion, the phonons' mean energy is 51 meV. That makes the band 0.63 eV wide at half its height in the cold, and 0.73 eV at 300 K. The classical barrier to capture and the Huang–Rhys factor are too sensitive to the small forces that were left on the initial structure to be given. Any error in HSE06's gap passes into these energies. Stiff modes rule the phonons' mean energy, so a Huang–Rhys factor made from it would be a lower bound. The hole is taken from its band's edge, though by this method it first traps itself in this crystal, by 1.77 eV, which would lower the zero-phonon line by as much. In our tests in GaN, this method's emission peaks were 0.15 to 0.9 eV too low.", "F₂ is taken as no richer than at 1000 K and 1 bar, and all else is at 0 K. With the Fermi level near enough to the valence-band top its energy is below zero, so it would form until it had pushed the Fermi level back.", "The size correction reaches 3.1 eV, so the energy at a charge of +3 and +2 is less sure. No charge more positive than +3 was calculated, though it may reach one, so a level may be missing, and the formation energy too high. Only the nearest neighbours are listed, so longer bonds may be left out. HSE06 often makes so wide a gap too narrow, by a few tenths of an eV or, in the widest, by over 2 eV, so levels may lie further from one edge or both than is given, and one just inside the true gap may be missed. The edges' error also passes into the formation energies of charged states, and of those with a shallow or localised carrier.", "With two or more holes, this defect may have a lower structure than the search found, since the atoms around it can then bond or move in more ways than were tried. So the values that this is likeliest to change aren't given, and the others are for the structures that were found."]}, "run_times": {"this_property": ["Our DFT code, r²SCAN single point (8 atoms, 100 k-points): 3 s on 4 vCPUs (AMD EPYC 9R45).", "Our DFT code, HSE06 single point with band energies (8 atoms, 4×4×4 k-mesh, bands at 2 k-points): 14 s on 16 vCPUs (Intel Xeon).", "Our DFT code, r²SCAN single point with band energies (8 atoms, 6×6×6 k-mesh, bands at 4 k-points): 5 s on 4 vCPUs (Intel Xeon).", "Our DFT code, r²SCAN DFPT Γ-point phonons, permittivity and Born charges with their ground state (8 atoms, 100 k-points, further k-points of its own for the field's response): 25 s on 4 vCPUs (AMD EPYC).", "pydefect, finite-size charge corrections, 17 runs: 2 to 3 s each on 4 vCPUs (AMD EPYC), summing to 36 s.", "Our DFT code, r²SCAN single point, 6 runs (64 atoms, 1 k-point): from 15 s to 30 s (spin-polarised, charged cell) on 4 vCPUs (Intel Xeon), summing to 2.5 min.", "Its runs, timed or not, include those on the perfect crystal, and any on an element, but not those behind its hull of competing phases."]}}